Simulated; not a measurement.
{"formula": "SrIrGa", "space_group": "C2/m", "property": "relaxed structure and formation energy", "method": {"name": "r²SCAN", "program": "our DFT code", "known_error": "On alloys and other crystals with few anions or none in our tests, it missed measured formation enthalpies by 0.05 eV per atom and volumes by 1.5% on average. Its competing phases and elements may have used any of our builds. Put on one zero, their energies agreed within 0.13 meV per atom in nine of ten, but about one magnetic run in fifty ended in another state."}, "notes": ["A learned potential took the relaxation's first steps, and DFT finished it. No distortion of lower symmetry was looked for, except any that an order of spins or orbitals brings, so the crystal may be unstable against one.", "The values with spin–orbit coupling rest on a further run, with no atom moved. All the others leave it out. In our tests on six compounds, our DFT code and VASP differed by 0.01 eV per atom on average in the coupling's effect on the formation energy.", "The hull is built from a list of measured and predicted phases of these elements, in the same method. Most of those were relaxed by a learned potential and then loosely by DFT, which in a few left the potential's cell as it was.", "In our tests the cohesive energies of 22 transition metals missed by 0.4 eV per atom on average, and a compound carries its elements' errors in proportion.", "The states at the Fermi level are averaged over about 0.1 eV.", "The formation energy is relative to fcc Sr (ferromagnetic in r²SCAN, unlike the real metal; the moments lower that metal by about 8 meV per Sr atom), fcc Ir and α-Ga."], "structure": {"cell": {"a": 11.33, "b": 4.208, "c": 7.477, "beta": 129.79}, "sites": [["Sr", "4i", 0.0683, 0, 0.334], ["Ir", "4i", 0.3623, 0, 0.9156], ["Ga", "4i", 0.2872, 0, 0.1777]], "relaxed_in": "r²SCAN", "before_relaxation": {"source": "a calculated one from the Alexandria database", "space_group": "C2/m", "cell": {"a": 11.424, "b": 4.27, "c": 7.504, "beta": 130.34}, "sites": [["Sr", "4i", 0.0678, 0, 0.3313], ["Ir", "4i", 0.3606, 0, 0.9148], ["Ga", "4i", 0.2905, 0, 0.1838]]}}, "values": {"formation_energy_eV_per_atom": -0.562, "energy_above_hull_meV_per_atom": 46, "cohesive_energy_eV_per_atom": 4.48, "band_gap_eV": 0.0, "states_at_fermi_level_per_eV_per_atom": 0.68, "unenhanced_sommerfeld_coefficient_mJ_per_K2_per_mol_of_atoms": 1.61, "density_g_per_cm3": 8.48, "volume_Å3_per_atom": 22.83, "magnetic_order": "none", "formation_energy_with_spin_orbit_eV_per_atom": -0.55, "band_gap_with_spin_orbit_eV": 0.0, "states_at_fermi_level_with_spin_orbit_per_eV_per_atom": 0.71, "dimensions_of_bonding": 3, "is_polar": false, "nearest_neighbours_Å": {"Ir–Ga": 2.5, "Sr–Ir": 3.21}, "neighbours": {"Sr": "5 Ir (2 at 3.21, 2 at 3.23 and 1 at 3.39 Å), 6 Ga (3 at 3.34, 1 at 3.35 and 2 at 3.58 Å) and 3 Sr (1 at 3.67 and 2 at 3.80 Å)", "Ir": "3 Ga (2 at 2.50 and 1 at 2.59 Å), 1 Ir at 2.51 Å and 5 Sr (2 at 3.21, 2 at 3.23 and 1 at 3.39 Å)", "Ga": "3 Ir (2 at 2.50 and 1 at 2.59 Å), 2 Ga at 3.05 Å and 6 Sr (3 at 3.34, 1 at 3.35 and 2 at 3.58 Å)"}, "lowest_mixture_of_other_formulas": [{"formula": "SrIr2Ga2", "space_group": "Fddd", "share_of_atoms": 0.556, "formation_energy_eV_per_atom": -0.674, "structure_is_by_analogy": true}, {"formula": "Sr2IrGa", "space_group": "R3m", "share_of_atoms": 0.444, "formation_energy_eV_per_atom": -0.507, "structure_is_from": "OQMD"}], "energy_above_that_mixture_meV_per_atom": 38}, "notes_on_the_results": {"notes": ["The crystal lies 46 meV per atom above another structure of this formula, one from OQMD in space group P4/nmm. That structure has a formation energy of −0.608 eV per atom and 23.8 Å³ per atom, and is listed with 6 atoms in its primitive cell. On its own mesh of k-points, that structure's gap is zero in r²SCAN.", "No lower state came from starting with parallel or opposed spins."]}, "run_times": {"relaxation_and_ground_state": ["The learned potential PET-MAD, first guess at the structure, which DFT may not use (6 atoms): 12 s on 4 vCPUs (AMD EPYC).", "Our DFT code, r²SCAN single point, 8 runs (6 atoms): from 6 s (240 k-points, light settings) to 22 s (240 k-points, spin-polarised, light settings) on 4 vCPUs, summing to 1.9 min.", "Our DFT code, r²SCAN single point, 4 runs (12 atoms, spin-polarised, light settings): from 9 s to 15 s (both of those: 120 k-points) on 16 vCPUs, summing to 44 s.", "Our DFT code, r²SCAN relaxation (6 atoms, 288 k-points, 6 steps): 8 s on 16 vCPUs (AMD EPYC).", "Our DFT code, r²SCAN single point with band energies (6 atoms, 360 k-points, bands at 429 k-points): 17 s on 16 vCPUs (AMD EPYC).", "Our DFT code, r²SCAN single point with density of states (6 atoms, 144 k-points, 1,152-point k-mesh for the density of states): 6 s on 16 vCPUs (AMD EPYC).", "Our DFT code, r²SCAN+SOC single point with density of states (6 atoms, 144 k-points, 1,152-point k-mesh for the density of states): 33 s on 16 vCPUs (Intel Xeon).", "Together these used 37 vCPU-minutes."]}}